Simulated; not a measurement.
{"formula": "Y4RuSe2", "space_group": "Cmcm", "property": "orbital make-up of the electronic states", "method": {"name": "r²SCAN+rVV10, with Löwdin's projections of the states", "program": "our DFT code", "known_error": "In our tests on 61 crystals, our DFT code and VASP agreed within 0.05 eV on a centre and 1 point on a share nine times in ten, but another choice of orbitals often changes a share by 10 to 60% of itself, and typically moves a centre by 0.1 eV, or by 0.3 for an early metal's d and 0.7 for a metal's p."}, "notes": ["Our DFT code projects the states on free atoms' orbitals, made orthogonal by Löwdin's method, and our own script averages over energy, so counts and shares are approximate.", "A shell's centre is the mean energy of the middle 80% of its filled states, over all its element's atoms, and its marks are the means around their 10% and 90% points. Its count includes its share of the bonds, so a formally empty shell has one too.", "Energies are from the Fermi level, and states are counted down to −12 eV, or −17 for Y 4d and Se 4p. A shell may have gaps between its marks, so its centre is a mean and needn't be a level. Weight in a distant band can pull a mark far out, and the centre too.", "Densities of states are of both spins, and are converged to about 5%, except beside narrow peaks and in dips. Those at the Fermi level are averaged over about 0.1 eV, so beside a steep edge they take in its tail.", "The rest of the states lies in shells that aren't named, such as most elements' outer s, or in no orbital, as between the atoms. Most metals' empty p shells aren't projected on, so their neighbours' counts and shares take in part of that weight.", "The d shell of Y is wide enough to take in part of the neighbours' states, so its weight in the filled states and at the Fermi level can be too high.", "These states are calculated without spin–orbit coupling, which would split Se 4p."], "values": {"filled_shells": {"Y 4d": {"electrons_per_atom": 2.0, "centre_eV": -2.28, "lower_mark_eV": -7.1, "upper_mark_eV": -0.3}, "Ru 4d": {"electrons_per_atom": 7.5, "centre_eV": -1.69, "lower_mark_eV": -2.2, "upper_mark_eV": -1.2}, "Se 4p": {"electrons_per_atom": 4.6, "centre_eV": -4.67, "lower_mark_eV": -5.6, "upper_mark_eV": -3.4}}, "states_at_the_fermi_level_per_eV_per_atom": 0.61, "mean_states_per_eV_per_atom_in_ranges_from_the_fermi_level": {"−1.5 to 0 eV": 0.59, "−0.3 to 0 eV": 0.65, "0 to 0.3 eV": 0.52, "0 to 1.5 eV": 0.62}, "shares_at_the_fermi_level_percent": {"Y 4d": 66, "Ru 4d": 13, "Se 4p": 3, "the rest": 18}, "states_at_the_fermi_level_per_eV_per_atom_of_its_element": {"Y 4d": 0.7, "Ru 4d": 0.57, "Se 4p": 0.066}}, "structure": {"cell": {"a": 3.847, "b": 13.059, "c": 14.05}, "sites": [["Y", "4a", 0, 0, 0], ["Y", "4c", 0, 0.4512, 0.25], ["Y", "8f", 0, 0.2949, 0.6318], ["Ru", "4c", 0, 0.1007, 0.25], ["Se", "8f", 0, 0.3584, 0.0638]], "relaxed_in": "r²SCAN+rVV10", "starting_structure": "a calculated one from the Alexandria database"}, "ground_state": {"method": "r²SCAN+rVV10", "program": "our DFT code", "energy_above_hull_meV_per_atom": 75, "magnetic_order": "none"}, "notes_on_the_results": {"notes": ["Within 1.5 eV of the Fermi level the density of states, per eV and atom and averaged over about 0.1 eV, is highest (1.29) at the lower end of that range. Within 1.5 eV of the Fermi level it is lowest (0.23) at −1.15 eV."]}, "run_times": {"this_property": ["Our DFT code, r²SCAN+rVV10 single point with density of states (14 atoms, 300 k-points, 1,620-point k-mesh for the density of states): 59 s on 16 vCPUs (AMD EPYC)."]}}